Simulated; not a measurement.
{"material": "AlN with Ca on 18.8% of the cation sites and compensating vacancies on 6.25% of the N sites, stress-free", "wanted": "its permittivity, stiffness and piezoelectric constants", "series": ["AlN with 9 X on cation sites and 3 anion vacancies, in a cell of 48 formula units, stress-free: the element X changes", "AlN with 3n Ca on cation sites and n anion vacancies, in a cell of 48 formula units, stress-free: the number n changes", "Wurtzites with 9 Ca on cation sites and 3 anion vacancies, in a cell of 48 formula units, stress-free: the host changes"], "method": "Plane-wave PAW DFT in our DFT code, at 0 K, in a neutral periodic cell of 48 formula units, Al39Ca9N45, with a smooth cutoff centred at 570 eV (510 in HSE06). Structures were searched with the learned potential PET-MAD, and relaxed on the forces of r²SCAN+rVV10. The cations are in one fixed quasi-random arrangement. Vacancies and guest anions are on the lowest sites that a search of the stress-free phase found. The cell's a and c are relaxed, and it keeps its hexagonal shape. Values in r²SCAN, PBEsol, LDA and HSE06 are each relaxed again in that functional, on its own lattice. Gaps are between the last filled and the first empty level on four k-points that include Γ, after a search for lower electronic states. Optical permittivities and Born charges are by perturbation theory, on k-points that our DFT code refines. The ions' harmonic response, the stiffness and the Berry phases are by finite differences on the k-point (¼, ¼, ¼), and in HSE06 on those four points.", "definitions": "Permittivities are relative and at fixed strain, stiffnesses are at fixed field, and piezoelectric constants are the proper ones. All are those of one domain, with no part from moving walls, hopping defects or a change of phase. Axis 3 is c, from a cation to the anion that it bonds along c, and the tensors are averaged about it. d33f = e33/C33 and e31f = e31 − e33·C13/C33 are a clamped film's, kt² = e33²/(e33² + ε₀·ε33·C33), and the sound speed is the longitudinal one at open circuit. The effective polar frequency is that at which one vibration with all the Born charges' strength would give the ions' part of the permittivity. The shifts are means along axis 3, for a field or a strain along it, and linearity is tested only there. Coordinations are Hoppe's effective ones.", "known_errors": ["Mean errors of r²SCAN+rVV10 against measurements at room temperature, with marks that were set beforehand: undoped wurtzites' stiffness, 5% on 15 values (mark 10%); undoped wurtzites' piezoelectric constants, 17% on 6 values (mark 20%); undoped wurtzites' static permittivity, 8% on 5 values (mark 15%); AlScN's stiffness, 5% on 14 values (mark 10%) and 8% on 6 changes with doping (mark 50%); AlScN's piezoelectric constants e, 10% on 11 values (mark 20%) and 22% on 2 changes with doping (mark 50%); AlScN's piezoelectric constants d, 13% on 7 values (mark 30%); d33 in wurtzite alloys other than AlScN, 57% on 4 values (mark 30%), which misses; their gain in d33, 37% on 6 changes with doping (mark 50%); AlN alloys' coupling, 36% on 7 values (mark 30%) and 65% on 2 changes with doping (mark 50%), which misses; AlN alloys' sound speed, 6% on 5 values (mark 7%) and 20% on 3 changes with doping (mark 50%); AlN alloys' static permittivity, 19% on 8 values (mark 20%); wurtzites' optical permittivity, 12% on 11 values (mark 10%) and 37% on 5 changes with doping (mark 50%), which misses.", "For AlN and its alloys alone, the sizes were off by these amounts: static permittivity −35 to +15% (9 values); constants e −13 to +24% (14 values); constants d −22 to +28% (9 values); coupling −4 to +94% (7 values); stiffness −16 to +14% (19 values); optical permittivity −6 to −3% (3 values).", "Most alloys' measured values are films' or resonators', and laboratories differ by up to about half, so that error may not all be the method's. Strained films, GaN's piezoelectric constants and hosts other than AlN, GaN and ZnO weren't checked against measurements.", "Against denser k-meshes, in three alloys, the semilocal permittivities, stiffnesses and e33 moved by 0.2% at most, and the shears' e by under 2%.", "In 8 polar cells VASP, along our DFT code's patterns of shifts, differed on average by 12.6% in the ions' part of ε33, 1.2% in e33 and 0.3% in C33.", "In 12 nitride alloys, the standard deviation between two or three quasi-random arrangements was 0 to 8% in e33, 1 to 12% in d33f and 0 to 5% in ε33."], "phases": {"wurtzite": {"static_permittivity_33": {"r²SCAN+rVV10": 14.13, "r²SCAN": 14.23, "PBEsol": 15.11, "LDA": 15.04, "HSE06": 13.83}, "static_permittivity_11": {"r²SCAN+rVV10": 9.36, "r²SCAN": 9.36, "PBEsol": 10.0, "LDA": 9.77, "HSE06": 9.1}, "optical_permittivity_33": {"r²SCAN+rVV10": 4.93, "r²SCAN": 4.88, "PBEsol": 5.5, "LDA": 5.41, "HSE06": 4.63}, "optical_permittivity_11": {"r²SCAN+rVV10": 4.73, "r²SCAN": 4.69, "PBEsol": 5.23, "LDA": 5.16, "HSE06": 4.46}, "e33_C_per_m2": {"r²SCAN+rVV10": 1.27, "r²SCAN": 1.21, "PBEsol": 1.32, "LDA": 1.23, "HSE06": 1.23}, "e31_C_per_m2": {"r²SCAN+rVV10": -0.55, "r²SCAN": -0.54, "PBEsol": -0.5, "LDA": -0.48, "HSE06": -0.51}, "e15_C_per_m2": {"r²SCAN+rVV10": -0.32, "r²SCAN": -0.3, "PBEsol": -0.32, "LDA": -0.32, "HSE06": -0.31}, "d33_pm_per_V": {"r²SCAN+rVV10": 8.9, "r²SCAN": 8.2, "PBEsol": 10.3, "LDA": 9.6, "HSE06": 8.5}, "d31_pm_per_V": {"r²SCAN+rVV10": -3.6, "r²SCAN": -3.4, "PBEsol": -3.9, "LDA": -3.6, "HSE06": -3.4}, "d15_pm_per_V": {"r²SCAN+rVV10": -3.6, "r²SCAN": -3.4, "PBEsol": -3.8, "LDA": -3.7, "HSE06": -3.4}, "d33f_pm_per_V": {"r²SCAN+rVV10": 5.73, "r²SCAN": 5.39, "PBEsol": 6.69, "LDA": 6.14, "HSE06": 5.58}, "e31f_C_per_m2": {"r²SCAN+rVV10": -1.1, "r²SCAN": -1.04, "PBEsol": -1.12, "LDA": -1.08, "HSE06": -1.04}, "thickness_coupling_kt2_percent": {"r²SCAN+rVV10": 5.5, "r²SCAN": 4.9, "PBEsol": 6.2, "LDA": 5.4, "HSE06": 5.3}, "C33_GPa": {"r²SCAN+rVV10": 222, "r²SCAN": 225, "PBEsol": 198, "LDA": 200, "HSE06": 220}, "C11_GPa": {"r²SCAN+rVV10": 268, "r²SCAN": 268, "PBEsol": 256, "LDA": 270, "HSE06": 270}, "C12_GPa": {"r²SCAN+rVV10": 122, "r²SCAN": 119, "PBEsol": 121, "LDA": 130, "HSE06": 121}, "C13_GPa": {"r²SCAN+rVV10": 97, "r²SCAN": 94, "PBEsol": 93, "LDA": 98, "HSE06": 95}, "C44_GPa": {"r²SCAN+rVV10": 87, "r²SCAN": 88, "PBEsol": 82, "LDA": 86, "HSE06": 89}, "sound_speed_along_c_km_per_s": {"r²SCAN+rVV10": 8.67, "r²SCAN": 8.72, "PBEsol": 8.24, "LDA": 8.14, "HSE06": 8.64}, "gap_eV": {"r²SCAN+rVV10": 1.0, "r²SCAN": 1.06, "PBEsol": 0.78, "LDA": 0.77, "HSE06": 1.86}, "lattice_constants_A": {"r²SCAN+rVV10": [3.235, 4.988], "r²SCAN": [3.24, 5.0], "PBEsol": [3.245, 4.983], "LDA": [3.219, 4.93], "HSE06": [3.239, 4.988]}, "what_explains_them_in_r²SCAN+rVV10": {"c_over_a": 1.542, "mean_u": 0.4086, "least_and_most_buckling_of_a_column_A": [-0.01, 0.7], "volume_per_cation_site_A3": 22.6, "density_g_per_cm3": 3.127, "by_element": {"Al": {"coordination": 3.8, "bond_A": 1.893, "bader_charge_e": 2.48, "born_charge_11_33_e": [2.51, 2.59], "shift_against_N_pm_per_MV_per_cm": 0.35, "shift_against_N_pm_per_percent_of_strain": 0.61}, "Ca": {"coordination": 3.6, "bond_A": 2.304, "bader_charge_e": 1.42, "born_charge_11_33_e": [2.24, 2.43], "shift_against_N_pm_per_MV_per_cm": 0.91, "shift_against_N_pm_per_percent_of_strain": 1.96}, "N": {"coordination": 3.5, "bond_A": 1.903, "bader_charge_e": -2.44, "born_charge_11_33_e": [-2.62, -2.73]}}, "largest_shear_stress_that_the_held_shape_leaves_GPa": 1.0, "vacancies'_and_guest_anions'_sites": [{"what": "anion vacancy", "bonded_sites": ["Al", "Ca", "Ca", "Ca"], "nearest_dopant_A": 1.9, "nearest_vacancy_A": 5.5}, {"what": "anion vacancy", "bonded_sites": ["Al", "Al", "Ca", "Ca"], "nearest_dopant_A": 2.0, "nearest_vacancy_A": 5.5}, {"what": "anion vacancy", "bonded_sites": ["Al", "Al", "Ca", "Ca"], "nearest_dopant_A": 2.0, "nearest_vacancy_A": 5.5}], "effective_polar_frequency_11_33_per_cm": [565, 419], "ions'_part_of_the_permittivity_33": {"linear": 9.2, "between fields of ±1 MV/cm": 9.2}, "with_the_ions_clamped": {"e33_C_per_m2": -0.26, "C33_GPa": 363}, "ions'_part_of_e33_C_per_m2": {"linear": 1.53, "between strains of ±0.5%": 1.53}}}}, "changes": {"from": "AlN, stress-free", "the wurtzite phase's static permittivity along c": {"r²SCAN+rVV10": 4.98, "r²SCAN": 5.06, "PBEsol": 5.32, "LDA": 5.51, "HSE06": 4.68, "methods_agree_on_the_sign": "yes"}, "the wurtzite phase's e33, in C/m²": {"r²SCAN+rVV10": -0.24, "r²SCAN": -0.25, "PBEsol": -0.27, "LDA": -0.41, "HSE06": -0.3, "methods_agree_on_the_sign": "yes"}, "the wurtzite phase's d33 with its plane clamped, in pm/V": {"r²SCAN+rVV10": 1.81, "r²SCAN": 1.58, "PBEsol": 2.21, "LDA": 1.71, "HSE06": 1.56, "methods_agree_on_the_sign": "yes"}, "the wurtzite phase's thickness coupling kt², in %": {"r²SCAN+rVV10": -1.3, "r²SCAN": -1.5, "PBEsol": -1.4, "LDA": -2.5, "HSE06": -1.8, "methods_agree_on_the_sign": "yes"}, "the wurtzite phase's C33, in GPa": {"r²SCAN+rVV10": -162, "r²SCAN": -159, "PBEsol": -156, "LDA": -171, "HSE06": -161, "methods_agree_on_the_sign": "yes"}}, "r²SCAN+rVV10_structure_of_the_wurtzite_phase": {"cell_A": [[9.706, 0.0, 0.0], [0.0, 11.207, 0.0], [0.0, 0.0, 9.975]], "fractional_positions": {"Al": "0.0033 0.9955 0.0038; 0.1711 0.2462 0.0042; 0.9989 0.1643 0.2515; 0.1469 0.4100 0.2507; 0.9983 0.0002 0.5052; 0.1614 0.2597 0.4958; 0.0018 0.1615 0.7539; 0.1249 0.3923 0.7718; 0.0041 0.5045 0.0032; 0.1593 0.7481 0.0070; 0.0055 0.6731 0.2548; 0.1561 0.9204 0.2576; 0.9919 0.5040 0.5057; 0.1552 0.7617 0.5083; 0.9981 0.6724 0.7554; 0.1609 0.9183 0.7599; 0.5126 0.2573 0.0086; 0.3278 0.1691 0.2450; 0.4509 0.3631 0.2956; 0.5194 0.2476 0.5091; 0.3412 0.1602 0.7651; 0.3389 0.4901 0.0278; 0.5038 0.7308 0.9671; 0.5073 0.9357 0.2607; 0.5134 0.7524 0.4989; 0.5121 0.9277 0.6939; 0.8395 0.2469 0.0006; 0.6788 0.1635 0.2581; 0.6888 0.0051 0.4993; 0.8423 0.2522 0.5081; 0.6755 0.1666 0.7553; 0.8407 0.4149 0.7375; 0.6769 0.4936 0.9296; 0.8543 0.7522 0.0078; 0.8440 0.9199 0.2598; 0.6718 0.5060 0.5260; 0.8374 0.7511 0.5040; 0.6855 0.6816 0.7687; 0.8460 0.9165 0.7525", "Ca": "0.3493 0.9825 0.9994; 0.3229 0.0210 0.4892; 0.4658 0.4059 0.7470; 0.3450 0.6881 0.2306; 0.3182 0.5046 0.4624; 0.3267 0.6738 0.7393; 0.6599 0.9841 0.9987; 0.8097 0.4240 0.2494; 0.6560 0.6802 0.2160", "N": "0.0005 0.0052 0.1940; 0.1604 0.2472 0.1910; 0.0038 0.1646 0.4464; 0.1240 0.4088 0.4360; 0.0046 0.0054 0.6948; 0.1753 0.2495 0.6923; 0.0078 0.1650 0.9425; 0.1730 0.4153 0.9468; 0.0115 0.5134 0.1876; 0.1494 0.7654 0.1922; 0.9995 0.6648 0.4476; 0.1404 0.9118 0.4413; 0.0101 0.5041 0.6990; 0.1385 0.7656 0.6936; 0.0038 0.6618 0.9424; 0.1527 0.9050 0.9450; 0.3317 0.0056 0.2395; 0.5105 0.2369 0.1962; 0.3432 0.2287 0.4224; 0.5307 0.4122 0.4581; 0.3392 0.9952 0.7299; 0.5039 0.2210 0.6890; 0.3433 0.1897 0.9487; 0.5100 0.4243 0.9724; 0.3308 0.4723 0.2203; 0.5056 0.8223 0.1213; 0.3393 0.6984 0.4903; 0.5271 0.9137 0.4783; 0.5274 0.7785 0.7767; 0.3314 0.6519 0.9767; 0.6770 0.0024 0.2304; 0.8373 0.2367 0.1899; 0.6808 0.1697 0.4505; 0.8286 0.4205 0.4861; 0.6843 0.0045 0.6992; 0.8434 0.2491 0.6988; 0.6710 0.1853 0.9397; 0.8471 0.4136 0.9414; 0.8533 0.7621 0.1953; 0.6684 0.6649 0.4627; 0.8411 0.9144 0.4518; 0.6757 0.5124 0.7260; 0.8379 0.7524 0.6953; 0.6857 0.6575 0.9651; 0.8551 0.9055 0.9379"}}, "run_times": ["one phase's search with PET-MAD, and its r²SCAN+rVV10 relaxations in our DFT code, 2 runs (93 atoms): 929 to 2,231 s each on 8 vCPUs (AMD EPYC, AMD EPYC 9755).", "r²SCAN+rVV10 relaxations and responses to fields and strains, for 1 phase, in our DFT code (93 atoms): 60 s on one H100.", "the phases relaxed again in r²SCAN, in our DFT code, with steps from PET-MAD (93 atoms): 39 s on 8 vCPUs (AMD EPYC).", "r²SCAN relaxations and responses to fields and strains, for 1 phase, in our DFT code (93 atoms): 37 s on one H100.", "the phases relaxed again in PBEsol, in our DFT code, with steps from PET-MAD (93 atoms): 57 s on 8 vCPUs (Intel Xeon).", "PBEsol relaxations and responses to fields and strains, for 1 phase, in our DFT code (93 atoms): 35 s on one H100.", "the phases relaxed again in LDA, in our DFT code, with steps from PET-MAD (93 atoms): 44 s on 8 vCPUs (AMD EPYC).", "LDA relaxations and responses to fields and strains, for 1 phase, in our DFT code (93 atoms): 29 s on one H100.", "HSE06 relaxations and responses to fields and strains, for 1 phase, in our DFT code (93 atoms): 128 s on one H100."]}